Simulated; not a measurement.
{"formula": "Ba2GeS4", "space_group": "Pnma", "property": "infrared spectrum", "method": {"name": "r²SCAN+rVV10, from the harmonic vibrations at Γ and the Born charges, with the response to a field in r²SCAN", "program": "dft", "known_error": "In our tests of r²SCAN on 200 measured infrared and Raman lines of 41 crystals, half of the frequencies were within 1.6% and nine in ten within 7%, soft ones worst, but no intensity was compared with a measurement."}, "notes": ["By symmetry, the optical modes are 13Ag + 8B1g + 13B2g + 8B3g, seen in Raman spectra alone; 12B1u + 7B2u + 12B3u, seen in infrared spectra alone; and 8Au, seen in neither.", "Only a few kinds of bond are examined in naming a mode's motion, so it may also stretch others.", "The lines are at their harmonic, transverse frequencies. Stability away from Γ wasn't calculated. Intensities are areas, averaged over directions and for a mole of the formula as it's written. A relative one has the largest as 100, and is null where symmetry forbids the line. Brackets give the direction of the field that is absorbed. Only the main shares of the kinetic energy are given.", "The remaining notes are on the crystal's structure and ground state.", "A real form can lie above another if it is made at high pressure or temperature. DFT can also misrank two forms, as r²SCAN puts rutile above anatase, and hcp Co above bcc.", "The gap in r²SCAN+rVV10 is typically 20 to 30% too narrow, by our tests."], "values": {"infrared_active_lines": 31, "strongest_line_cm-1": 408, "its_intensity_km_per_mol": 445, "total_intensity_km_per_mol": 2352, "highest_polar_longitudinal_frequency_cm-1": 441, "lines": [{"frequency_cm-1": 26, "symmetry": "B1u (∥ c)", "relative_intensity": 0, "raman_active": false, "kinetic_energy": "Ba 55%, S 30%, Ge 15%"}, {"frequency_cm-1": 34, "symmetry": "Au", "relative_intensity": null, "raman_active": false, "kinetic_energy": "Ba 56%, S 31%"}, {"frequency_cm-1": 35, "symmetry": "Ag", "relative_intensity": null, "raman_active": true, "kinetic_energy": "Ba 60%, S 33%"}, {"frequency_cm-1": 40, "symmetry": "B3u (∥ a)", "relative_intensity": 2, "raman_active": false, "kinetic_energy": "Ba 89%"}, {"frequency_cm-1": 41, "symmetry": "B2g", "relative_intensity": null, "raman_active": true, "kinetic_energy": "Ba 76%, S 20%"}, {"frequency_cm-1": 46, "symmetry": "B1g", "relative_intensity": null, "raman_active": true, "kinetic_energy": "Ba 90%"}, {"frequency_cm-1": 47, "symmetry": "Au", "relative_intensity": null, "raman_active": false, "kinetic_energy": "Ba 69%, S 30%"}, {"frequency_cm-1": 49, "symmetry": "B3g", "relative_intensity": null, "raman_active": true, "kinetic_energy": "Ba 90%"}, {"frequency_cm-1": 57, "symmetry": "B3g", "relative_intensity": null, "raman_active": true, "kinetic_energy": "S 86%", "motion": "turns GeS₄ groups"}, {"frequency_cm-1": 57, "symmetry": "B1g", "relative_intensity": null, "raman_active": true, "kinetic_energy": "Ba 45%, S 39%, Ge 16%"}, {"frequency_cm-1": 61, "symmetry": "B1u (∥ c)", "relative_intensity": 4, "raman_active": false, "kinetic_energy": "Ba 81%"}, {"frequency_cm-1": 62, "symmetry": "Au", "relative_intensity": null, "raman_active": false, "kinetic_energy": "Ba 52%, S 40%"}, {"frequency_cm-1": 63, "symmetry": "B2u (∥ b)", "relative_intensity": 37, "raman_active": false, "kinetic_energy": "S 66%, Ba 26%"}, {"frequency_cm-1": 64, "symmetry": "B2u (∥ b)", "relative_intensity": 2, "raman_active": false, "kinetic_energy": "Ba 93%"}, {"frequency_cm-1": 66, "symmetry": "Ag", "relative_intensity": null, "raman_active": true, "kinetic_energy": "Ba 89%"}, {"frequency_cm-1": 71, "symmetry": "B3g", "relative_intensity": null, "raman_active": true, "kinetic_energy": "Ba 76%, S 18%"}, {"frequency_cm-1": 71, "symmetry": "B2g", "relative_intensity": null, "raman_active": true, "kinetic_energy": "Ba 85%"}, {"frequency_cm-1": 73, "symmetry": "Ag", "relative_intensity": null, "raman_active": true, "kinetic_energy": "Ba 64%, S 18%, Ge 17%"}, {"frequency_cm-1": 73, "symmetry": "B3u (∥ a)", "relative_intensity": 1, "raman_active": false, "kinetic_energy": "Ba 85%"}, {"frequency_cm-1": 76, "symmetry": "Ag", "relative_intensity": null, "raman_active": true, "kinetic_energy": "Ba 94%"}, {"frequency_cm-1": 81, "symmetry": "B2u (∥ b)", "relative_intensity": 9, "raman_active": false, "kinetic_energy": "S 88%", "motion": "turns GeS₄ groups"}, {"frequency_cm-1": 82, "symmetry": "B2g", "relative_intensity": null, "raman_active": true, "kinetic_energy": "Ba 76%"}, {"frequency_cm-1": 88, "symmetry": "B3u (∥ a)", "relative_intensity": 4, "raman_active": false, "kinetic_energy": "Ba 86%"}, {"frequency_cm-1": 91, "symmetry": "B1g", "relative_intensity": null, "raman_active": true, "kinetic_energy": "Ba 51%, S 42%"}, {"frequency_cm-1": 91, "symmetry": "B3g", "relative_intensity": null, "raman_active": true, "kinetic_energy": "S 56%, Ge 34%", "motion": "shifts GeS₄ groups"}, {"frequency_cm-1": 98, "symmetry": "B1g", "relative_intensity": null, "raman_active": true, "kinetic_energy": "S 77%, Ge 17%"}, {"frequency_cm-1": 99, "symmetry": "B2g", "relative_intensity": null, "raman_active": true, "kinetic_energy": "Ba 62%, S 32%"}, {"frequency_cm-1": 102, "symmetry": "B1u (∥ c)", "relative_intensity": 10, "raman_active": false, "kinetic_energy": "Ba 75%, S 18%"}, {"frequency_cm-1": 104, "symmetry": "Ag", "relative_intensity": null, "raman_active": true, "kinetic_energy": "Ba 37%, S 33%, Ge 30%", "motion": "shifts GeS₄ groups"}, {"frequency_cm-1": 107, "symmetry": "Au", "relative_intensity": null, "raman_active": false, "kinetic_energy": "S 77%, Ba 17%", "motion": "turns GeS₄ groups"}, {"frequency_cm-1": 109, "symmetry": "B2g", "relative_intensity": null, "raman_active": true, "kinetic_energy": "Ba 41%, S 34%, Ge 25%"}, {"frequency_cm-1": 110, "symmetry": "Au", "relative_intensity": null, "raman_active": false, "kinetic_energy": "S 89%", "motion": "turns GeS₄ groups"}, {"frequency_cm-1": 110, "symmetry": "B1u (∥ c)", "relative_intensity": 27, "raman_active": false, "kinetic_energy": "Ba 60%, S 27%"}, {"frequency_cm-1": 116, "symmetry": "B3g", "relative_intensity": null, "raman_active": true, "kinetic_energy": "S 89%", "motion": "turns GeS₄ groups"}, {"frequency_cm-1": 117, "symmetry": "B3u (∥ a)", "relative_intensity": 3, "raman_active": false, "kinetic_energy": "S 54%, Ge 32%"}, {"frequency_cm-1": 117, "symmetry": "B2u (∥ b)", "relative_intensity": 9, "raman_active": false, "kinetic_energy": "S 80%", "motion": "turns GeS₄ groups"}, {"frequency_cm-1": 119, "symmetry": "Ag", "relative_intensity": null, "raman_active": true, "kinetic_energy": "S 64%, Ba 28%"}, {"frequency_cm-1": 123, "symmetry": "B1u (∥ c)", "relative_intensity": 7, "raman_active": false, "kinetic_energy": "S 53%, Ba 43%"}, {"frequency_cm-1": 124, "symmetry": "B3u (∥ a)", "relative_intensity": 28, "raman_active": false, "kinetic_energy": "S 42%, Ge 29%, Ba 29%"}, {"frequency_cm-1": 127, "symmetry": "B2g", "relative_intensity": null, "raman_active": true, "kinetic_energy": "S 39%, Ba 31%, Ge 29%", "motion": "shifts GeS₄ groups"}, {"frequency_cm-1": 127, "symmetry": "B1g", "relative_intensity": null, "raman_active": true, "kinetic_energy": "S 94%", "motion": "turns GeS₄ groups"}, {"frequency_cm-1": 134, "symmetry": "B1u (∥ c)", "relative_intensity": 1, "raman_active": false, "kinetic_energy": "S 55%, Ge 29%, Ba 17%"}, {"frequency_cm-1": 138, "symmetry": "B3u (∥ a)", "relative_intensity": 19, "raman_active": false, "kinetic_energy": "S 50%, Ge 25%, Ba 25%"}, {"frequency_cm-1": 139, "symmetry": "Ag", "relative_intensity": null, "raman_active": true, "kinetic_energy": "S 53%, Ge 32%", "motion": "shifts GeS₄ groups"}, {"frequency_cm-1": 148, "symmetry": "B2g", "relative_intensity": null, "raman_active": true, "kinetic_energy": "S 61%, Ge 23%, Ba 15%"}, {"frequency_cm-1": 165, "symmetry": "B2u (∥ b)", "relative_intensity": 3, "raman_active": false, "kinetic_energy": "S 99%", "motion": "bends GeS₄ groups"}, {"frequency_cm-1": 165, "symmetry": "Au", "relative_intensity": null, "raman_active": false, "kinetic_energy": "S 97%", "motion": "bends GeS₄ groups"}, {"frequency_cm-1": 174, "symmetry": "B1g", "relative_intensity": null, "raman_active": true, "kinetic_energy": "S 99%", "motion": "bends GeS₄ groups"}, {"frequency_cm-1": 178, "symmetry": "B3g", "relative_intensity": null, "raman_active": true, "kinetic_energy": "S 99%", "motion": "bends GeS₄ groups"}, {"frequency_cm-1": 179, "symmetry": "Ag", "relative_intensity": null, "raman_active": true, "kinetic_energy": "S 80%", "motion": "bends GeS₄ groups"}, {"frequency_cm-1": 183, "symmetry": "B2g", "relative_intensity": null, "raman_active": true, "kinetic_energy": "S 88%", "motion": "bends GeS₄ groups"}, {"frequency_cm-1": 190, "symmetry": "Au", "relative_intensity": null, "raman_active": false, "kinetic_energy": "S 70%, Ge 29%", "motion": "bends GeS₄ groups"}, {"frequency_cm-1": 191, "symmetry": "B3u (∥ a)", "relative_intensity": 2, "raman_active": false, "kinetic_energy": "S 95%", "motion": "bends GeS₄ groups"}, {"frequency_cm-1": 191, "symmetry": "B2u (∥ b)", "relative_intensity": 21, "raman_active": false, "kinetic_energy": "S 68%, Ge 31%", "motion": "bends GeS₄ groups"}, {"frequency_cm-1": 193, "symmetry": "B1g", "relative_intensity": null, "raman_active": true, "kinetic_energy": "S 72%, Ge 27%", "motion": "bends GeS₄ groups"}, {"frequency_cm-1": 195, "symmetry": "B3g", "relative_intensity": null, "raman_active": true, "kinetic_energy": "S 76%, Ge 24%", "motion": "bends GeS₄ groups"}, {"frequency_cm-1": 196, "symmetry": "B1u (∥ c)", "relative_intensity": 25, "raman_active": false, "kinetic_energy": "S 71%, Ge 29%", "motion": "bends GeS₄ groups"}, {"frequency_cm-1": 198, "symmetry": "B1u (∥ c)", "relative_intensity": 0, "raman_active": false, "kinetic_energy": "S 90%", "motion": "bends GeS₄ groups"}, {"frequency_cm-1": 202, "symmetry": "Ag", "relative_intensity": null, "raman_active": true, "kinetic_energy": "S 83%", "motion": "bends GeS₄ groups"}, {"frequency_cm-1": 205, "symmetry": "B2g", "relative_intensity": null, "raman_active": true, "kinetic_energy": "S 80%", "motion": "bends GeS₄ groups"}, {"frequency_cm-1": 208, "symmetry": "B3u (∥ a)", "relative_intensity": 15, "raman_active": false, "kinetic_energy": "S 80%", "motion": "bends GeS₄ groups"}, {"frequency_cm-1": 220, "symmetry": "B3u (∥ a)", "relative_intensity": 33, "raman_active": false, "kinetic_energy": "S 79%, Ge 15%", "motion": "bends GeS₄ groups"}, {"frequency_cm-1": 223, "symmetry": "B1u (∥ c)", "relative_intensity": 0, "raman_active": false, "kinetic_energy": "S 80%", "motion": "bends GeS₄ groups"}, {"frequency_cm-1": 229, "symmetry": "Ag", "relative_intensity": null, "raman_active": true, "kinetic_energy": "S 84%, Ge 15%", "motion": "bends GeS₄ groups"}, {"frequency_cm-1": 233, "symmetry": "B2g", "relative_intensity": null, "raman_active": true, "kinetic_energy": "S 88%", "motion": "bends GeS₄ groups"}, {"frequency_cm-1": 377, "symmetry": "Ag", "relative_intensity": null, "raman_active": true, "kinetic_energy": "S 76%, Ge 23%", "motion": "stretches Ge–S antisymmetrically"}, {"frequency_cm-1": 387, "symmetry": "B2g", "relative_intensity": null, "raman_active": true, "kinetic_energy": "S 88%", "motion": "stretches Ge–S"}, {"frequency_cm-1": 387, "symmetry": "B1u (∥ c)", "relative_intensity": 33, "raman_active": false, "kinetic_energy": "S 86%", "motion": "stretches Ge–S"}, {"frequency_cm-1": 389, "symmetry": "B3u (∥ a)", "relative_intensity": 12, "raman_active": false, "kinetic_energy": "S 95%", "motion": "stretches Ge–S"}, {"frequency_cm-1": 392, "symmetry": "Ag", "relative_intensity": null, "raman_active": true, "kinetic_energy": "S 82%, Ge 18%", "motion": "stretches Ge–S"}, {"frequency_cm-1": 394, "symmetry": "B2g", "relative_intensity": null, "raman_active": true, "kinetic_energy": "S 74%, Ge 26%", "motion": "stretches Ge–S antisymmetrically"}, {"frequency_cm-1": 403, "symmetry": "B1u (∥ c)", "relative_intensity": 33, "raman_active": false, "kinetic_energy": "S 77%, Ge 23%", "motion": "stretches Ge–S antisymmetrically"}, {"frequency_cm-1": 407, "symmetry": "B3u (∥ a)", "relative_intensity": 75, "raman_active": false, "kinetic_energy": "S 68%, Ge 32%", "motion": "stretches Ge–S antisymmetrically"}, {"frequency_cm-1": 408, "symmetry": "B3g", "relative_intensity": null, "raman_active": true, "kinetic_energy": "S 67%, Ge 33%", "motion": "stretches Ge–S antisymmetrically"}, {"frequency_cm-1": 408, "symmetry": "B1g", "relative_intensity": null, "raman_active": true, "kinetic_energy": "S 68%, Ge 32%", "motion": "stretches Ge–S antisymmetrically"}, {"frequency_cm-1": 408, "symmetry": "B2u (∥ b)", "relative_intensity": 100, "raman_active": false, "kinetic_energy": "S 67%, Ge 33%", "motion": "stretches Ge–S antisymmetrically"}, {"frequency_cm-1": 409, "symmetry": "Au", "relative_intensity": null, "raman_active": false, "kinetic_energy": "S 67%, Ge 33%", "motion": "stretches Ge–S antisymmetrically"}, {"frequency_cm-1": 423, "symmetry": "B1u (∥ c)", "relative_intensity": 7, "raman_active": false, "kinetic_energy": "S 73%, Ge 27%", "motion": "stretches Ge–S antisymmetrically"}, {"frequency_cm-1": 423, "symmetry": "Ag", "relative_intensity": null, "raman_active": true, "kinetic_energy": "S 78%, Ge 22%", "motion": "stretches Ge–S"}, {"frequency_cm-1": 427, "symmetry": "B2g", "relative_intensity": null, "raman_active": true, "kinetic_energy": "S 75%, Ge 25%", "motion": "stretches Ge–S antisymmetrically"}, {"frequency_cm-1": 430, "symmetry": "B3u (∥ a)", "relative_intensity": 6, "raman_active": false, "kinetic_energy": "S 75%, Ge 25%", "motion": "stretches Ge–S antisymmetrically"}]}, "structure": {"cell": {"a": 8.963, "b": 6.831, "c": 12.279}, "sites": [["Ba", "4c", 0.0186, 0.25, 0.1704], ["Ba", "4c", 0.3738, 0.25, 0.9179], ["Ge", "4c", 0.2725, 0.25, 0.5754], ["S", "4c", 0.0161, 0.25, 0.9048], ["S", "4c", 0.1877, 0.25, 0.4062], ["S", "8d", 0.1743, 0.5131, 0.6471]], "relaxed_in": "r²SCAN+rVV10", "starting_structure": "a measured one from the Crystallography Open Database"}, "ground_state": {"method": "r²SCAN+rVV10", "program": "dft", "energy_above_hull_meV_per_atom": 15, "magnetic_order": "none"}, "notes_on_the_results": {"notes": ["The Born charges, as means over directions and each element's atoms, are 2.80 for Ba, 2.75 for Ge and −2.08 for S. A line's dipole needn't follow from the mean Born charges, since their principal values run from −3.03 to −1.50 for S.", "The remaining notes are on the crystal's structure and ground state.", "The crystal lies 15 meV per atom above another structure of this formula, one built by analogy with a form of Sr₂GeS₄, in space group P2_1/m."]}, "run_times": {"this_property": ["r²SCAN+rVV10 finite-difference Γ-point phonons with their ground state (28 atoms, 24 k-points): 4.6 min on 16 vCPUs (AMD EPYC).", "r²SCAN DFPT permittivity and Born charges with their ground state (28 atoms, 24 k-points, further k-points of its own for the field's response): 2.8 min on 16 vCPUs (AMD EPYC).", "Together these used 2.0 vCPU-hours."]}}